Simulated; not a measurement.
{"formula": "CaAu2Ge2", "space_group": "I4/mmm", "property": "plasma frequency and Fermi velocity", "method": {"name": "r²SCAN", "program": "The DFT code and BoltzTraP2 26.3.1", "known_error": "In our tests on 28 metals, its plasma frequencies missed the measured ones by 13% in the median and were mostly too high, most of all in the magnets Fe and FeSn, at 1.7 and 2.6 times the measured."}, "notes": ["BoltzTraP2 interpolated the bands from 180 irreducible k-points. The sums over the Fermi surface are at 300 K, without spin–orbit coupling. The plasma frequency is Drude's, unscreened. All electrons are taken to have one mean free path λ, which isn't calculated. Correlations that make electrons heavier are left out."], "values": {"plasma_frequency_eV": 5.85, "rms_fermi_velocity_1e5_m_per_s": 9.81, "resistivity_times_mean_free_path_1e-16_ohm_m2": 14.3, "lowest_plasma_frequency_eV": 5.26, "highest_plasma_frequency_eV": 6.89, "resistivity_times_mean_free_path_along_best_axis_1e-16_ohm_m2": 10.9, "resistivity_times_mean_free_path_along_worst_axis_1e-16_ohm_m2": 17.0}, "structure": {"cell": {"a": 4.456, "c": 10.295}, "sites": [["Ca", "2a", 0, 0, 0], ["Au", "4d", 0, 0.5, 0.25], ["Ge", "4e", 0, 0, 0.3818]], "relaxed_in": "r²SCAN", "starting_structure": "a measured one from the Crystallography Open Database"}, "ground_state": {"method": "r²SCAN", "program": "dft", "energy_above_hull_meV_per_atom": 40, "magnetic_order": "none"}, "notes_on_the_results": {"notes": ["The plasma frequency is 5.26 eV in the ab plane and 6.89 along c, with a root mean square of 5.85.", "The resistivity times λ is 17.0 × 10⁻¹⁶ Ω m² in the ab plane and 10.9 along c, with a harmonic mean of 14.3."]}, "run_times": {"this_property": ["r²SCAN single point with band energies, 3 runs (5 atoms, 512 k-points): from 10 s (bands at 89 k-points) to 19 s (bands at 320 k-points) on 4 vCPUs (AMD EPYC), summing to 44 s.", "BoltzTraP2, band interpolation and Boltzmann transport, 2 runs (5 atoms, 3 bands): 8 s (89 irreducible k-points) and 8 s (180 irreducible k-points) on 4 vCPUs (Intel Xeon).", "Together these used 4.0 vCPU-minutes."]}}